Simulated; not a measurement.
{"formula": "C6H6Au2N4Sn", "space_group": "C2/c", "property": "spin–orbit splittings at the band edges", "method": {"name": "r²SCAN with spin–orbit coupling", "program": "dft", "known_error": "In our tests on 11 semiconductors with no atom heavier than tellurium, r²SCAN's split-off energies were typically 5% under the measured ones (in Carrier and Wei, arXiv:cond-mat/0403409), while its gaps are usually too narrow, and its spin splittings have had only one test against measurement (Sakano et al., arXiv:1205.3005)."}, "notes": ["The bands, and so the gap, were made self-consistent with spin–orbit coupling, with no atom moved.", "The crystal has an inversion, which with time reversal keeps every level twofold, so no band's spins are split.", "Coordinates of k are in the reciprocal axes of the conventional cell.", "The remaining notes are on the crystal's structure and ground state.", "The gap in r²SCAN+rVV10 is typically 20 to 30% too narrow, by our tests.", "With spin–orbit coupling a gap in r²SCAN+rVV10 is usually too narrow, so it needn't be nearer the real one than the gap without."], "caution": "The crystal's structure or ground state is in some doubt; see the notes after the results.", "values": {"r²SCAN_gap_without_the_coupling_eV": 2.24, "r²SCAN_gap_with_the_coupling_eV": 2.08, "valence_top_at": "Γ", "conduction_bottom_at": "near k = (0.08, 0.42, 0)", "valence_spin_splitting_meV": 0, "valence_spin_splitting_coefficient_α_eV_Å": 0, "conduction_spin_splitting_meV": 0, "conduction_spin_splitting_coefficient_α_eV_Å": 0}, "structure": {"cell": {"a": 18.242, "b": 10.605, "c": 6.318, "beta": 109.47}, "sites": [["Au", "4a", 0, 0, 0], ["Au", "4e", 0, 0.2672, 0.25], ["Sn", "4c", 0.25, 0.25, 0], ["C", "8f", 0.099, 0.2727, 0.5014], ["C", "8f", 0.1055, 0.0674, 0.0537], ["C", "8f", 0.196, 0.3946, 0.1241], ["N", "8f", 0.1573, 0.2749, 0.6496], ["N", "8f", 0.1665, 0.1104, 0.0819], ["H", "8f", 0.1341, 0.3943, 1.0282], ["H", "8f", 0.2053, 0.3746, 0.3], ["H", "8f", 0.222, 0.4847, 0.1074]], "relaxed_in": "r²SCAN+rVV10", "starting_structure": "a measured one from the Crystallography Open Database"}, "ground_state": {"method": "r²SCAN+rVV10", "program": "dft", "energy_above_hull_meV_per_atom": 332, "magnetic_order": "none"}, "notes_on_the_results": {"notes": ["Without the coupling, neither edge is a threefold level that lies clear of the other bands, so no split-off energy is given.", "The remaining notes are on the crystal's structure and ground state.", "Its volume ends 7% smaller than in the measured structure from which it began."]}, "run_times": {"this_property": ["r²SCAN single point, 2 runs (38 atoms): 9 s (24 k-points) and 17 s (72 k-points) on 16 vCPUs (AMD EPYC).", "r²SCAN single point with band energies, 2 runs (38 atoms, 24 k-points): 13 s (bands at 37 k-points) and 15 s (bands at 48 k-points) on 16 vCPUs (AMD EPYC).", "r²SCAN+SOC single point with band energies (38 atoms, 24 k-points, with a search for the band edges over many further k-points): 39 s on 16 vCPUs (AMD EPYC).", "Together these used 25 vCPU-minutes."]}}